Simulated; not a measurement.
{"formula": "Ba2LaS3", "space_group": "C2/m", "property": "orbital make-up of the electronic states", "method": {"name": "r²SCAN+rVV10, with Löwdin's projections of the states", "program": "our DFT code", "known_error": "In our tests on 61 crystals, our DFT code and VASP agreed within 0.05 eV on a centre and 1 point on a share nine times in ten, but another choice of orbitals often changes a share by 10 to 60% of itself, and typically moves a centre by 0.1 eV, or by 0.3 for an early metal's d and 0.7 for a metal's p."}, "notes": ["Our DFT code projects the states on free atoms' orbitals, made orthogonal by Löwdin's method, and our own script averages over energy, so counts and shares are approximate.", "A shell's centre is the mean energy of the middle 80% of its filled states, over all its element's atoms, and its marks are the means around their 10% and 90% points. Its count includes its share of the bonds, so a formally empty shell has one too.", "Energies are from the Fermi level, and states are counted down to −12 eV, or −17 for Ba 5p, La 5d and S 3p. A shell may have gaps between its marks, so its centre is a mean and needn't be a level. Weight in a distant band can pull a mark far out, and the centre too.", "Densities of states are of both spins, and are converged to about 5%, except beside narrow peaks and in dips. Those at the Fermi level are averaged over about 0.1 eV, so beside a steep edge they take in its tail.", "The rest of the states lies in shells that aren't named, such as most elements' outer s, or in no orbital, as between the atoms. Most metals' empty p shells aren't projected on, so their neighbours' counts and shares take in part of that weight.", "The empty d shell of Ba is projected on for the shares, and not for the counts.", "The d shells of Ba and La are wide enough to take in part of the neighbours' states, so their weight in the filled states and at the Fermi level can be too high.", "The f shell of La is empty in the free atom, so its count is mixed in from other states, and its weight in the filled states and at the Fermi level depends much on the projection.", "These states are calculated without spin–orbit coupling, which would split Ba 5p."], "values": {"filled_shells": {"Ba 5p": {"electrons_per_atom": 6.0, "centre_eV": -14.21, "lower_mark_eV": -15.1, "upper_mark_eV": -12.9}, "La 5d": {"electrons_per_atom": 2.0, "centre_eV": null, "lower_mark_eV": null, "upper_mark_eV": -0.3}, "La 4f": {"electrons_per_atom": 0.2, "centre_eV": -3.27, "lower_mark_eV": -4.3, "upper_mark_eV": -0.2}, "S 3p": {"electrons_per_atom": 5.1, "centre_eV": -4.05, "lower_mark_eV": -4.8, "upper_mark_eV": -3.5}}, "states_at_the_fermi_level_per_eV_per_atom": 0.32, "mean_states_per_eV_per_atom_in_ranges_from_the_fermi_level": {"−1.5 to 0 eV": 0.11, "−0.3 to 0 eV": 0.28, "0 to 0.3 eV": 0.4, "0 to 1.5 eV": 1.42}, "shares_at_the_fermi_level_percent": {"Ba 5d": 49, "La 5d": 35, "La 4f": 6, "S 3p": 6, "the rest": 5}, "states_at_the_fermi_level_per_eV_per_atom_of_its_element": {"Ba 5d": 0.48, "La 5d": 0.67, "La 4f": 0.11, "S 3p": 0.037}}, "structure": {"cell": {"a": 7.55, "b": 13.066, "c": 7.619, "beta": 109.29}, "sites": [["Ba", "2a", 0, 0, 0], ["Ba", "2d", 0, 0.5, 0.5], ["Ba", "4g", 0, 0.337, 0], ["La", "4h", 0, 0.1672, 0.5], ["S", "4i", 0.2274, 0, 0.729], ["S", "8j", 0.2477, 0.1746, 0.2675]], "relaxed_in": "r²SCAN+rVV10", "starting_structure": "a calculated one from the Alexandria database"}, "ground_state": {"method": "r²SCAN+rVV10", "program": "our DFT code", "energy_above_hull_meV_per_atom": 31, "magnetic_order": "none"}, "notes_on_the_results": {"notes": ["Part of La 5d lies far down, among the s bands, which pull its lower mark down to −12.1 eV, and can pull its centre too, which comes out at −4.24 eV, so neither is given as a value.", "Within 1.5 eV of the Fermi level the density of states, per eV and atom and averaged over about 0.1 eV, is highest (5.53) at +1.45 eV. Unaveraged, it is under 0.002, as in a gap or a very light band, from about −3.20 to −0.90 eV."]}, "run_times": {"this_property": ["Our DFT code, r²SCAN+rVV10 single point with density of states, 2 runs (12 atoms, 180 k-points, 1,089-point k-mesh for the density of states): 33 to 51 s each on 16 vCPUs (AMD EPYC).", "Of these, the runs added for the analysis of the shells (methods run: r²SCAN+rVV10) used 8.8 vCPU-minutes.", "Of these, the runs added for the analysis of the Fermi level (methods run: r²SCAN+rVV10) used 14 vCPU-minutes.", "A calculation may also rest on runs that weren't added for it."]}}